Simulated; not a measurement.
{"formula": "Sr2P7Br", "space_group": "P2_13", "property": "dielectric response", "method": {"name": "r²SCAN perturbation theory, at 0 K", "program": "dft", "known_error": "In our tests against measurements, in r²SCAN, electronic permittivities of main-group and closed-shell compounds were typically 4% too high (65 crystals), and static ones from 20 to 40 were 16% off (20, mostly measured at room temperature)."}, "notes": ["The indices and the reflectance, at normal incidence, hold well below the gap and above the vibrations, and the polarisability is by Clausius and Mossotti's relation.", "Tensors have x along a and y in the plane of a and b, and a Born tensor is that of the atom at its site's listed position, with a row for each direction of the field. An element's sites are numbered in the structure's order.", "The listed frequencies are harmonic, at Γ and transverse, with each degenerate set given once. Stability away from Γ wasn't calculated.", "The static permittivity is for a cell that keeps its shape, so it leaves out any part from a piezoelectric strain.", "The remaining notes are on the crystal's structure and ground state.", "The gap in r²SCAN is typically 20 to 30% too narrow, by our tests."], "caution": "Some of these results are doubtful; see the notes after them.", "structure": {"cell": {"a": 9.892}, "sites": [["Sr", "4a", 0.087, 0.087, 0.087], ["Sr", "4a", 0.3516, 0.3516, 0.3516], ["P", "4a", 0.5356, 0.5356, 0.5356], ["P", "12b", 0.0572, 0.3819, 0.2175], ["P", "12b", 0.1119, 0.77, 0.2021], ["Br", "4a", 0.9039, 0.9039, 0.9039]], "relaxed_in": "r²SCAN", "starting_structure": "a calculated one from the Materials Project"}, "values": {"static_permittivity": 24.1, "electronic_permittivity": 6.12, "ionic_permittivity": 18.0, "refractive_index": 2.47, "principal_refractive_indices": [2.474, 2.474, 2.474], "birefringence": 0.0, "reflectance_below_the_gap": 0.18, "electronic_polarisability_Å3_per_formula_unit": 36.4, "static_permittivity_tensor": [[24.1, 0, 0], [0, 24.1, 0], [0, 0, 24.1]], "electronic_permittivity_tensor": [[6.12, 0, 0], [0, 6.12, 0], [0, 0, 6.12]], "born_charges_e": [{"site": "Sr1", "mean": 2.23, "tensor": [[2.23, -0.44, -0.59], [-0.59, 2.23, -0.44], [-0.44, -0.59, 2.23]]}, {"site": "Sr2", "mean": 3.28, "tensor": [[3.28, 0.28, 0.12], [0.12, 3.28, 0.28], [0.28, 0.12, 3.28]]}, {"site": "P1", "mean": 0.04, "tensor": [[0.04, -0.23, -0.35], [-0.35, 0.04, -0.23], [-0.23, -0.35, 0.04]]}, {"site": "P2", "mean": -1.04, "tensor": [[-1.24, -0.04, -0.12], [0.01, -0.96, -0.09], [-0.07, -0.16, -0.93]]}, {"site": "P3", "mean": -0.24, "tensor": [[0.03, -0.26, -0.45], [-0.16, -0.03, -0.08], [-0.46, 0.04, -0.72]]}, {"site": "Br", "mean": -1.7, "tensor": [[-1.7, -0.17, -0.3], [-0.3, -1.7, -0.17], [-0.17, -0.3, -1.7]]}], "infrared_active_frequencies_cm-1": [29, 52, 59, 67, 79, 91, 98, 108, 109, 114, 121, 131, 137, 160, 230, 239, 242, 285, 291, 318, 319, 336, 424, 427, 447, 449, 452, 463, 467], "permittivity_that_each_adds": [14.1, 0.15, 0.28, 0.18, 0.05, 0.92, 0.0, 0.0, 0.2, 0.2, 0.0, 1.64, 0.02, 0.03, 0.0, 0.01, 0.09, 0.0, 0.0, 0.01, 0.0, 0.0, 0.0, 0.0, 0.0, 0.02, 0.02, 0.01, 0.01], "other_optical_frequencies_cm-1": [19, 57, 66, 69, 80, 100, 110, 115, 131, 176, 230, 238, 288, 321, 341, 425, 428, 447, 448, 463], "highest_polar_longitudinal_frequency_cm-1": 468}, "ground_state": {"method": "r²SCAN", "program": "dft", "energy_above_hull_meV_per_atom": 0, "magnetic_order": "none"}, "notes_on_the_results": {"notes": ["Of the 18.0 that the ions add to the mean permittivity, 14.1 comes from the vibration at 29 cm⁻¹ (kinetic energy 54% Sr and 41% Br) and 1.64 from that at 131 cm⁻¹ (55% P and 43% Sr). The polar vibrations' mean frequency, weighted by what each adds and taken over inverse squares, is 32 cm⁻¹.", "The lowest optical vibration's kinetic energy is 55% Sr and 38% Br, and the highest one's 100% P.", "The lowest frequency is too near zero to tell whether the crystal would distort, since for such a vibration a real one under 20 cm⁻¹ can't be told from an imaginary one."]}, "run_times": {"this_property": ["r²SCAN DFPT Γ-point phonons, permittivity and Born charges with their ground state (40 atoms, 3×3×3 k-mesh, further k-points of its own for the field's response): 6.8 min on 16 vCPUs (Intel Xeon).", "r²SCAN DFPT Γ-point phonons with their ground state (40 atoms, 54 k-points): 9.2 min on 16 vCPUs (Intel Xeon).", "Together these used 4.3 vCPU-hours."]}}